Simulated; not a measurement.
{"formula": "Cu2Ga2Te3Se", "space_group": "C2", "property": "surface energy and band edges", "of": {"face": "(1 1 0)", "terminations": ["Se, with Ga at 0.64 Å beneath it as cut", "Cu, with Te at 0.70 Å and Cu at 1.25 Å beneath it as cut"]}, "method": {"name": "r²SCAN+rVV10 on a slab, with HSE06 for the band edges that are marked so", "program": "dft", "known_error": "In our tests on ten faces, ionisation energies were on average 0.4 eV off in HSE06 and 0.8 in r²SCAN, and up to 1.1 and 1.7 too low (MgO), and seven faces' affinities 0.3 and 0.4 eV off on average, and up to 0.9 and 1.2; the surface energy is untested."}, "notes": ["The cut breaks 5.2 Cu–Se (2.41 Å), 2.6 Cu–Te (2.55 Å) and 2.6 Ga–Te (2.62 Å) bonds per nm², for the two new faces together.", "The slab's two sides differ, so its energy and stress are their means, and any pair of numbers is in the order of the terminations.", "The slab is bare and stoichiometric. A learned potential (PET-OMat) chose its cut and starting positions, from which r²SCAN+rVV10 relaxed it, with its middle held. A reconstruction may have been missed.", "The remaining notes are on the crystal's structure and ground state.", "r²SCAN+rVV10 puts Cu's and Ag's filled d levels too high, so such a compound's gap is typically 0.6 to 1.1 eV too narrow, and can close.", "With spin–orbit coupling a gap in r²SCAN+rVV10 is usually too narrow, so it needn't be nearer the real one than the gap without."], "caution": "Some of these results are doubtful; see the notes after them.", "values": {"mean_surface_energy_J_per_m2": 0.57, "ionisation_energy_eV": [5.02, 4.74], "electron_affinity_eV": [4.33, 4.05], "ionisation_energy_hse06_eV": [5.4, 5.13], "electron_affinity_hse06_eV": [4.06, 3.79], "mean_tensile_surface_stress_averaged_over_directions_N_per_m": 0.1, "outer_atoms_move_out_from_slab_middle_A": [{"Se": -0.15}, {"Cu": -1.07}]}, "structure": {"cell": {"a": 13.085, "b": 5.904, "c": 5.892, "beta": 116.36}, "sites": [["Cu", "4c", 0.1189, 0, 0.8558], ["Ga", "4c", 0.1216, 0.4752, 0.3824], ["Te", "2a", 0, 0.7449, 0], ["Te", "4c", 0.2497, 0.736, 0.7633], ["Se", "2b", 0, 0.2322, 0.5]], "relaxed_in": "r²SCAN+rVV10", "starting_structure": "a calculated one from the Open Quantum Materials Database", "slab": {"atoms": 32, "thickness_A": 21.1, "surface_cell": {"a": 5.89, "b": 7.18, "gamma": 113.9}}}, "ground_state": {"method": "r²SCAN+rVV10", "program": "dft", "energy_above_hull_meV_per_atom": 12, "magnetic_order": "none"}, "notes_on_the_results": {"notes": ["Relaxing forms new Cu–Cu bonds of 2.64 Å.", "It moves Cu atoms by up to 1.5 Å, so the values are of a face that has rearranged, and may no longer end as it was cut.", "The values leave out spin–orbit coupling, which takes the crystal's gap from 0.69 to 0.56 eV, and can move both band edges.", "Another cut of this face gives 0.55 J/m², as the mean of its two sides."]}, "run_times": {"this_property": ["The learned potential PET-OMat, first guess at the structure, which DFT may not use (8 atoms): 8 s on 4 vCPUs (Intel Xeon).", "The learned potential PET-OMat, screening and relaxations of candidate slabs, 3 runs (at most 128 atoms): from 48 s (1 face) to 3.6 min (15 faces) on 16 vCPUs, summing to 5.3 min.", "r²SCAN+rVV10 single point, 13 runs: from 23 s (8 atoms, 144 k-points) to 11 min (32 atoms, 20 k-points, cell with vacuum) on 4 vCPUs, summing to 39 min.", "r²SCAN+rVV10 single point, 14 runs: from 19 s (24 atoms, 9 k-points, cell with vacuum) to 4.5 min (64 atoms, 40 k-points, cell with vacuum) on 16 vCPUs (AMD EPYC), summing to 14 min.", "r²SCAN+rVV10 relaxation in a fixed cell, 3 runs (24 atoms, 16 k-points, cell with vacuum, 5 steps): 86 s to 4.7 min each on 4 vCPUs, summing to 9.6 min.", "r²SCAN+rVV10 relaxation in a fixed cell, 6 runs (16 k-points, cell with vacuum): from 34 s (24 atoms, 5 steps) to 71 s (40 atoms, 6 steps) on 16 vCPUs (AMD EPYC), summing to 5.5 min.", "r²SCAN+rVV10 relaxation in a fixed cell (40 atoms, 16 k-points, cell with vacuum, 6 steps): 7 s on one H100 GPU.", "r²SCAN+rVV10 single point with band energies, 5 runs (cell with vacuum): from 85 s (32 atoms, 20 k-points, bands at 29 k-points) to 1.8 min (40 atoms, 16 k-points, bands at 20 k-points) on 16 vCPUs (AMD EPYC), summing to 8.1 min.", "r²SCAN+rVV10 single point with band energies, 2 runs (8 atoms, bands at 1 k-point): 15 s (75 k-points) and 17 s (5×5×5 k-mesh) on 4 vCPUs.", "HSE06 single point with band energies (8 atoms, 75 k-points, bands at 1 k-point): 27 s on 16 vCPUs (AMD EPYC).", "HSE06 single point, 5 runs (24 atoms, 9 k-points, cell with vacuum): 7.7 to 15 min each on 16 vCPUs (AMD EPYC), summing to 55 min.", "Together these used 27 vCPU-hours and 7 s of an H100.", "These runs were for 6 cuts of its faces together."]}}